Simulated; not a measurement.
{"formula": "C26H32N10NiS2", "space_group": "P-1", "property": "orbital make-up of the electronic states", "method": {"name": "r²SCAN+rVV10, with Löwdin's projections of the states", "program": "our DFT code", "known_error": "In our tests on 61 crystals, our DFT code and VASP agreed within 0.05 eV on a centre and 1 point on a share nine times in ten, but another choice of orbitals often changes a share by 10 to 60% of itself, and typically moves a centre by 0.1 eV, or by 0.3 for an early metal's d and 0.7 for a metal's p."}, "notes": ["Our DFT code projects the states on free atoms' orbitals, made orthogonal by Löwdin's method, and our own script averages over energy, so counts and shares are approximate.", "A shell's centre is the mean energy of the middle 80% of its filled states, over all its element's atoms, and its marks are the means around their 10% and 90% points. Its count includes its share of the bonds, so a formally empty shell has one too.", "Energies are from the valence-band top, and states are counted down to −12 eV. A shell may have gaps between its marks, so its centre is a mean and needn't be a level. Weight in a distant band can pull a mark far out, and the centre too.", "The shares of the highest filled and the lowest empty state are means over any states that are degenerate with them. Those within 0.3 eV can differ, since a flatter band nearby can outweigh that state.", "The rest of the states lies in shells that aren't named, such as most elements' outer s, or in no orbital, as between the atoms. Most metals' empty p shells aren't projected on, so their neighbours' counts and shares take in part of that weight.", "The remaining notes are on the crystal's structure and ground state.", "Without a U, the gap in r²SCAN+rVV10 of a compound with moments on an open d shell can be several times too narrow.", "r²SCAN+rVV10 can choose the wrong magnetic order, or give one to a crystal that really has none."], "caution": "Some of these results are doubtful; see the notes after them.", "structure": {"cell": {"a": 8.449, "b": 9.304, "c": 10.256, "alpha": 70.46, "beta": 67.9, "gamma": 87.84}, "sites": [["Ni", "1a", 0, 0, 0], ["C", "2i", 0.0742, 0.2716, 0.0995], ["C", "2i", 0.1108, 0.2838, 0.7081], ["C", "2i", 0.1263, 0.0751, 0.6581], ["C", "2i", 0.1969, 0.1918, 0.5236], ["C", "2i", 0.2506, 0.478, 0.448], ["C", "2i", 0.2611, 0.8613, 0.4173], ["C", "2i", 0.3137, 0.8055, 0.9361], ["C", "2i", 0.2982, 0.9365, 0.2536], ["C", "2i", 0.3729, 0.8526, 0.4817], ["C", "2i", 0.3842, 0.0464, 0.876], ["C", "2i", 0.4366, 0.4851, 0.352], ["C", "2i", 0.4989, 0.5312, 0.2032], ["C", "2i", 0.4893, 0.8282, 0.8692], ["N", "2i", 0.0708, 0.1864, 0.0377], ["N", "2i", 0.0726, 0.1337, 0.7722], ["N", "2i", 0.1856, 0.3239, 0.5569], ["N", "2i", 0.2501, 0.9427, 0.9399], ["N", "2i", 0.4684, 0.0181, 0.1679], ["H", "2i", 0.0898, 0.3654, 0.7657], ["H", "2i", 0.112, 0.954, 0.68], ["H", "2i", 0.1291, 0.811, 0.4853], ["H", "2i", 0.1749, 0.5121, 0.3783], ["H", "2i", 0.2307, 0.5546, 0.5124], ["H", "2i", 0.2533, 0.1939, 0.4097], ["H", "2i", 0.2054, 0.0179, 0.2357], ["H", "2i", 0.2301, 0.7008, 0.9812], ["H", "2i", 0.2841, 0.8515, 0.2052], ["H", "2i", 0.3341, 0.7959, 0.6018], ["H", "2i", 0.3796, 0.1671, 0.8593], ["H", "2i", 0.4152, 0.566, 0.1421], ["H", "2i", 0.3652, 0.4648, 0.8622], ["H", "2i", 0.4135, 0.2491, 0.1521], ["H", "2i", 0.5053, 0.9025, 0.4188], ["H", "2i", 0.5212, 0.4467, 0.412], ["S", "2i", 0.0804, 0.3858, 0.1881]], "relaxed_in": "r²SCAN+rVV10", "starting_structure": "a measured one from the Crystallography Open Database"}, "values": {"filled_shells": {"Ni 3d": {"electrons_per_atom": 8.3, "centre_eV": -1.5, "lower_mark_eV": -4.6, "upper_mark_eV": -0.2}, "C 2p": {"electrons_per_atom": 2.8, "centre_eV": -5.4, "lower_mark_eV": -9.7, "upper_mark_eV": -1.4}, "N 2p": {"electrons_per_atom": 3.4, "centre_eV": -5.03, "lower_mark_eV": -10.0, "upper_mark_eV": -1.5}, "H 1s": {"electrons_per_atom": 0.7, "centre_eV": -6.62, "lower_mark_eV": -10.2, "upper_mark_eV": -3.9}, "S 3p": {"electrons_per_atom": 4.4, "centre_eV": -1.98, "lower_mark_eV": -5.9, "upper_mark_eV": -0.4}}, "shares_within_0.3_eV_of_the_valence_band_top_percent": {"Ni 3d": 46, "S 3p": 24, "N 2p": 21, "C 2p": 4, "H 1s": 1, "the rest": 5}, "shares_within_0.3_eV_of_the_conduction_band_bottom_percent": {"Ni 3d": 66, "C 2p": 13, "N 2p": 9, "H 1s": 1, "S 3p": 1, "the rest": 10}, "shares_of_the_highest_filled_state_percent": {"Ni 3d": 42, "N 2p": 36, "C 2p": 4, "S 3p": 4, "H 1s": 1, "the rest": 14}, "shares_of_the_lowest_empty_state_percent": {"Ni 3d": 66, "C 2p": 13, "N 2p": 7, "S 3p": 2, "H 1s": 1, "the rest": 10}, "other_spins_edge_below_the_valence_band_top_eV": 0.22, "other_spins_edge_above_the_conduction_band_bottom_eV": 0.32, "top_and_bottom_have_opposite_spins": true}, "ground_state": {"method": "r²SCAN+rVV10", "program": "our DFT code", "energy_above_hull_meV_per_atom": 226, "magnetic_order": "ferromagnetic", "kind_of_order_is_decided_in_this_method": false}, "notes_on_the_results": {"notes": ["What a shell has below the lowest energy that is counted, as in the 2s bands of N, O and F, is left out, so its count can be short. That limit may run through a band here, so the marks and centres of H 1s may depend on it.", "The remaining notes are on the crystal's structure and ground state.", "Its volume ends 7% smaller than in the measured structure from which it began. The calculation leaves out thermal and zero-point expansion.", "The magnetic order is undecided, since the lowest states are too close to rank with confidence. The spins lie 8.4 Å or more apart and hardly couple, so they would be paramagnetic at all but the lowest temperatures."]}, "run_times": {"this_property": ["Our DFT code, r²SCAN+rVV10 single point with density of states (71 atoms, 36 k-points, 7×7×7 k-mesh for the density of states, spin-polarised): 4.8 min on 16 vCPUs (AMD EPYC)."]}}